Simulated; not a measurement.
{"formula": "C4H11NO2S", "space_group": "Pmn2_1", "property": "refractive index and optical absorption", "method": {"name": "r²SCAN+rVV10 by independent particles, moved to HSE06's gap, without excitons, local fields, phonons or spin–orbit coupling", "program": "dft", "known_error": "In our tests on three crystals of molecules or rare-gas atoms the refractive index was 6 to 9% too high, partly because their relaxed cells are denser than the measured ones."}, "notes": ["The onsets rest on HSE06's gap, which is too narrow in such crystals, and leave out excitons, which lower a real edge and so take back much of that error, or reverse it. In our two tests, that gap lay 0.3 and 0.4 eV above the measured edge of absorption.", "Coordinates of k are in the reciprocal axes of the conventional cell.", "The remaining notes are on the crystal's structure and ground state.", "In a crystal of molecules, the gap in r²SCAN+rVV10 was typically 35 to 45% narrower than by G₀W₀ in our tests."], "structure": {"cell": {"a": 7.871, "b": 6.507, "c": 6.191}, "sites": [["C", "2a", 0, 0.1884, 0], ["C", "2a", 0, 0.2164, 0.245], ["C", "4b", 0.159, 0.1244, 0.3463], ["H", "2a", 0, 0.0237, 0.966], ["H", "4b", 0.1133, 0.2559, 0.9275], ["H", "4b", 0.11, 0.4979, 0.6252], ["H", "4b", 0.1565, 0.9589, 0.3169], ["H", "4b", 0.1627, 0.1486, 0.5205], ["H", "4b", 0.2253, 0.8127, 0.7755], ["O", "4b", 0.1574, 0.5748, 0.2078], ["N", "2a", 0, 0.539, 0.5495], ["S", "2a", 0, 0.4922, 0.2922]], "relaxed_in": "r²SCAN+rVV10", "starting_structure": "a measured one from the Crystallography Open Database"}, "values": {"refractive_index_at_long_wavelengths": 1.59, "electronic_permittivity": 2.54, "refractive_index_at_589_nm": 1.61, "refractive_index_at_589_nm_by_polarisation": {"along a": 1.62, "along b": 1.6, "along c": 1.6}, "birefringence_at_long_wavelengths": 0.021, "birefringence_at_589_nm": 0.021, "abbe_number": 69, "onset_of_direct_absorption_at_1_per_μm_eV": 8.05, "onset_above_band_gap_eV": 0.35, "onset_of_direct_absorption_at_10_per_μm_eV": 8.47, "direct_absorption_at_589_nm_per_μm": 0, "efficiency_of_an_ideal_solar_cell_0.5_μm_thick_by_direct_absorption_percent": 0.0}, "ground_state": {"method": "r²SCAN+rVV10", "program": "dft", "energy_above_hull_meV_per_atom": 117, "magnetic_order": "none"}, "notes_on_the_results": {"notes": ["Every transition is moved up by 1.11 eV, which makes the least direct gap 7.96 eV, as in HSE06. The band gap in HSE06 is 7.70 eV, and without phonons nothing is absorbed between the two.", "The transition across r²SCAN+rVV10's least direct gap, at a point near k = (0, 0.42, 0), is weak: its Kane energy 2|p|²/m is 0.41 eV, as a mean over polarisations (0.00 along a, 1.0 along b and 0.21 along c). The first transition at that point whose mean Kane energy is 1 eV or more lies 0.39 eV higher.", "Some polarisation reaches 1 per μm at 7.98 eV, and at 8.55 eV all of them do, a spread of 0.57 eV. By axis, it is first reached at 8.55 eV along a, 7.98 eV along b and 8.14 eV along c.", "Up to 15 eV, the mean ε₂, smoothed by 0.1 eV, has peaks of 2.9 at 10.4 eV and 3.4 at 11.8 eV.", "The remaining notes are on the crystal's structure and ground state.", "Its volume ends 6% smaller and its cell's c ends 6% shorter than in the measured structure from which it began. The calculation leaves out thermal and zero-point expansion."]}, "run_times": {"this_property": ["HSE06 single point with band energies (38 atoms, 3×3×3 k-mesh, bands at 6 k-points): 19 s on 16 vCPUs (AMD EPYC).", "r²SCAN+rVV10 single point with independent-particle optics (38 atoms, 72 k-points, 36-point k-mesh for the optics, 143 bands, k·p interpolation between the k-points): 26 s on 16 vCPUs (AMD EPYC).", "r²SCAN+rVV10 single point with independent-particle optics (38 atoms, 72 k-points, 1 k-point for the optics, 67 empty bands): 18 s on 16 vCPUs (AMD EPYC).", "Together these used 17 vCPU-minutes."]}}